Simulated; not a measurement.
{"formula": "Sr2NiTeO6", "space_group": "I4/m", "property": "refractive index and optical absorption", "method": {"name": "r²SCAN+U by independent particles, moved to HSE06's gap, without excitons, local fields, phonons or spin–orbit coupling", "program": "dft", "known_error": "We have no test on magnets, and in our tests on 54 other crystals with direct gaps over 1.2 eV, it missed the refractive index measured below the gap by 3% on average."}, "notes": ["In a magnet one shift for all transitions is crude, and those within an ion's own shell, which colour many such crystals, are missing. If p, d or f levels of Te form a band edge, spin–orbit coupling mixes them, which can brighten a weak or forbidden transition, though not one that parity forbids.", "The onsets share the error of HSE06's gap. In our tests on 44 magnetic insulators of 3d metals, HSE06 missed the measured gap, mostly an edge of absorption, by 0.7 eV on average, and was usually too wide.", "The remaining notes are on the crystal's structure and ground state.", "In our tests on oxides of divalent Mn or Ni, the gap in r²SCAN with a U was mostly too narrow, by up to 1.8 eV.", "r²SCAN+U can choose the wrong magnetic order, or give one to a crystal that really has none."], "values": {"refractive_index_at_long_wavelengths": 1.95, "electronic_permittivity": 3.8, "refractive_index_at_589_nm": 1.99, "refractive_index_at_589_nm_by_polarisation": {"across c": 1.98, "along c": 2.0}, "birefringence_at_long_wavelengths": 0.014, "birefringence_at_589_nm": 0.015, "abbe_number": 33, "onset_of_direct_absorption_at_1_per_μm_eV": 4.39, "onset_above_band_gap_eV": 0.6, "onset_of_direct_absorption_at_10_per_μm_eV": 4.79, "direct_absorption_at_589_nm_per_μm": 0, "efficiency_of_an_ideal_solar_cell_0.5_μm_thick_by_direct_absorption_percent": 0.0}, "structure": {"cell": {"a": 5.559, "c": 8.035}, "sites": [["Sr", "4d", 0, 0.5, 0.25], ["Ni", "2a", 0, 0, 0], ["Te", "2b", 0, 0, 0.5], ["O", "4e", 0, 0, 0.2603], ["O", "8h", 0.2179, 0.3005, 0]], "relaxed_in": "r²SCAN+U (U = 2.4 eV on Ni)", "starting_structure": "a calculated one from the Materials Project"}, "ground_state": {"method": "r²SCAN+U", "program": "dft", "energy_above_hull_meV_per_atom": 0, "magnetic_order": "antiferromagnetic"}, "notes_on_the_results": {"notes": ["Every transition is moved up by 0.84 eV, which makes the least direct gap 3.80 eV, as in HSE06. That is also its band gap.", "The transition across r²SCAN+U's least direct gap is forbidden or nearly so: its Kane energy 2|p|²/m is under 0.01 eV. The first transition at that point whose mean Kane energy is 1 eV or more lies 0.79 eV higher.", "Direct absorption that is under 1 per μm, but can still matter in a thick piece, begins at the least direct gap of 3.80 eV.", "The polarisations' onsets lie close together: their spread, from where one reaches 1 per μm to where all do, is 0.04 eV.", "Up to 11 eV, the mean ε₂, smoothed, has peaks of 2.6 at 5.5 eV and 5.0 at 9.9 eV."]}, "run_times": {"this_property": ["HSE06 single point with band energies (20 atoms, 32 k-points, bands at 1 k-point, spin-polarised): 37 s on 16 vCPUs (AMD EPYC).", "r²SCAN+U single point with independent-particle optics, 2 runs (20 atoms, 150 k-points, spin-polarised): 32 s (1 k-point for the optics, 61 empty bands) and 7.3 min (86 empty bands) on 16 vCPUs (AMD EPYC).", "Together these used 2.3 vCPU-hours."]}}